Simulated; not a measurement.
{"formula": "Ag3SiS4", "space_group": "I-42m", "property": "plasma frequency and Fermi velocity", "method": {"name": "r²SCAN", "program": "The DFT code and BoltzTraP2 26.3.1", "known_error": "In our tests on 28 metals, its plasma frequencies missed the measured ones by 13% in the median and were mostly too high, most of all in the magnets Fe and FeSn, at 1.7 and 2.6 times the measured."}, "notes": ["BoltzTraP2 interpolated the bands from 301 irreducible k-points. The sums over the Fermi surface are at 300 K, without spin–orbit coupling. The plasma frequency is Drude's, unscreened. All electrons are taken to have one mean free path λ, which isn't calculated. Correlations that make electrons heavier are left out."], "values": {"plasma_frequency_eV": 2.0, "rms_fermi_velocity_1e5_m_per_s": 1.83, "resistivity_times_mean_free_path_1e-16_ohm_m2": 23.8, "lowest_plasma_frequency_eV": 1.54, "highest_plasma_frequency_eV": 2.19, "resistivity_times_mean_free_path_along_best_axis_1e-16_ohm_m2": 20.3, "resistivity_times_mean_free_path_along_worst_axis_1e-16_ohm_m2": 36.2}, "structure": {"cell": {"a": 5.604, "c": 11.065}, "sites": [["Ag", "2a", 0, 0, 0], ["Ag", "4d", 0, 0.5, 0.25], ["Si", "2b", 0, 0, 0.5], ["S", "8i", 0.2194, 0.2194, 0.389]], "relaxed_in": "r²SCAN", "starting_structure": "a calculated one from the Open Quantum Materials Database"}, "ground_state": {"method": "r²SCAN", "program": "dft", "energy_above_hull_meV_per_atom": 30, "magnetic_order": "none"}, "notes_on_the_results": {"notes": ["The plasma frequency is 2.19 eV in the ab plane and 1.54 along c, with a root mean square of 2.00. On their own k-mesh, these sums have 0.99 states per eV and atom at the Fermi level.", "The resistivity times λ is 20.3 × 10⁻¹⁶ Ω m² in the ab plane and 36.2 along c, with a harmonic mean of 23.8."]}, "run_times": {"this_property": ["r²SCAN single point with band energies, 2 runs (8 atoms, 245 k-points): 17 s (bands at 50 k-points) and 23 s (bands at 114 k-points) on 4 vCPUs (AMD EPYC).", "r²SCAN single point with band energies, 3 runs (8 atoms, 245 k-points): from 15 s (bands at 301 k-points) to 17 s (bands at 320 k-points) on 16 vCPUs (AMD EPYC), summing to 48 s.", "BoltzTraP2, band interpolation and Boltzmann transport, 3 runs (8 atoms, 3 bands): from 2 s (301 irreducible k-points) to 4 s (50 irreducible k-points) on 4 vCPUs (AMD EPYC), summing to 9 s.", "Together these used 16 vCPU-minutes."]}}